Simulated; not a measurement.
{"formula": "Ba3Bi2O6", "space_group": "I4/mmm", "property": "Seebeck coefficient against doping and temperature", "of": {"carriers": "electrons"}, "method": {"name": "Boltzmann equation at a constant relaxation time, on HSE06's bands with spin–orbit coupling, as our own script fitted them to its levels and r²SCAN's", "program": "The DFT code and BoltzTraP2 26.3.1", "known_error": "In our tests on 16 doped crystals with gaps under 1 eV in r²SCAN, it missed 66 measured coefficients by 20 μV/K in the median, and nine in ten by under 70. Our checks add no k-points between the lines that a note describes, so a value can occasionally be off by several times what they show, above all where many bands cross near an edge, as in a supercell."}, "notes": ["Each mass is that of one parabolic band with as many electrons and the same conductivity or Seebeck coefficient. Those are of the electrons alone, and count the undoped crystal's own among them.", "While one sign of carrier conducts, the coefficient depends on how the relaxation time changes with energy, and not on its length. The second set of values has scattering in proportion to the density of states, which in doped crystals missed measurements by more, nearly always falling short, and sometimes had the wrong sign.", "The highest power factor is sought among the dopings of 10¹⁷ to 10²¹ per cm³ that give the coefficient the carriers' own sign, and leave the Fermi level within 0.5 eV of the gap.", "Doping only moves the Fermi level in the static crystal's bands, which is crude at 10²¹ per cm³. Phonon drag and polarons are left out, and whether the crystal can be so doped or so heated isn't calculated."], "caution": "Some of these results are doubtful; see the notes after them.", "structure": {"cell": {"a": 4.569, "c": 20.377}, "sites": [["Ba", "2a", 0, 0, 0], ["Ba", "4e", 0, 0, 0.1808], ["Bi", "4e", 0, 0, 0.4067], ["O", "4e", 0, 0, 0.3041], ["O", "8g", 0, 0.5, 0.0927]], "relaxed_in": "r²SCAN", "starting_structure": "a calculated one, made by putting other elements into a structure from the Materials Project or the Crystallography Open Database and relaxing it with the learned potential PET-OMat"}, "values": {"net_doping_per_cm3": [1e+18, 1e+19, 1e+20, 1e+21], "seebeck_coefficient_microvolt_per_K": {"300 K": [-611, -413, -218, -43], "600 K": [-670, -472, -274, -80], "900 K": [-442, -499, -304, -106]}, "seebeck_coefficient_with_scattering_by_density_of_states_microvolt_per_K": {"300 K": [-575, -378, -191, -56], "600 K": [-662, -466, -272, -105], "900 K": [219, -484, -316, -131]}, "seebeck_coefficient_by_axis_microvolt_per_K": {"a": {"300 K": [-613, -414, -219, -43], "600 K": [-671, -473, -274, -80], "900 K": [-442, -499, -304, -106]}, "c": {"300 K": [-535, -337, -140, null], "600 K": [null, null, null, null], "900 K": [null, null, null, null]}}, "conductivity_over_relaxation_time_1e18_per_ohm_m_s": {"300 K": [0.038, 0.38, 3.7, 27], "600 K": [0.032, 0.32, 3.1, 25], "900 K": [0.037, 0.28, 2.8, 23]}, "conductivity_over_relaxation_time_by_axis_1e18_per_ohm_m_s": {"a": {"300 K": [0.056, 0.56, 5.5, 41], "600 K": [0.047, 0.47, 4.6, 37], "900 K": [0.055, 0.42, 4.1, 35]}, "c": {"300 K": [0.0021, 0.02, 0.16, null], "600 K": [null, null, null, null], "900 K": [null, null, null, null]}}, "undoped_seebeck_coefficient_microvolt_per_K": {"600 K": 381, "900 K": 272}, "undoped_seebeck_coefficient_with_scattering_by_density_of_states_microvolt_per_K": {"600 K": 834, "900 K": 569}, "undoped_seebeck_coefficient_by_axis_microvolt_per_K": {"a": {"600 K": 385, "900 K": 274}, "c": {"600 K": null, "900 K": null}}, "undoped_conductivity_over_relaxation_time_1e18_per_ohm_m_s": {"600 K": 0.00084, "900 K": 0.032}, "undoped_conductivity_over_relaxation_time_by_axis_1e18_per_ohm_m_s": {"a": {"600 K": 0.0013, "900 K": 0.048}, "c": {"600 K": null, "900 K": null}}, "undoped_carriers_of_each_sign_per_cm3": {"600 K": 7000000000000000.0, "900 K": 2.9e+17}, "fermi_level_above_the_conduction_band_bottom_eV": {"300 K": [-0.12, -0.06, 0.0, 0.13], "600 K": [-0.3, -0.18, -0.05, 0.13], "900 K": [-0.48, -0.31, -0.12, 0.12]}, "conductivity_mass_in_electron_masses": {"300 K": [0.74, 0.74, 0.76, 1.0], "600 K": [0.88, 0.89, 0.9, 1.1], "900 K": [1.0, 1.0, 1.0, 1.2]}, "seebeck_mass_in_electron_masses": {"300 K": [2.5, 2.5, 2.4, 1.4], "600 K": [2.0, 2.0, 1.9, 1.4], "900 K": [1.7, 1.7, 1.6, 1.3]}, "highest_power_factor_over_relaxation_time_1e10_W_per_m_K2_s": {"300 K": 19, "600 K": 29, "900 K": 35}, "doping_at_that_power_factor_per_cm3": {"300 K": 2e+20, "600 K": 3e+20, "900 K": 4e+20}, "seebeck_coefficient_at_that_power_factor_microvolt_per_K": {"300 K": -171, "600 K": -182, "900 K": -184}, "gap_of_these_bands_eV": 1.0}, "ground_state": {"method": "r²SCAN", "program": "dft", "energy_above_hull_meV_per_atom": 42, "magnetic_order": "none"}, "notes_on_the_results": {"notes": ["The bands are r²SCAN's, corrected by a fit to HSE06's own levels at 37 k-points. Near the edges the fit misses a point that is left out of it by about 1 meV, on average.", "The bands have a gap of 1.00 eV, against a gap of 0.67 eV in r²SCAN with spin–orbit coupling.", "Within 0.3 eV of their bottom, the conduction bands have minima at a point near k = (0.38, 0.38, 0) (4 valleys). Here k is in the reciprocal axes of the conventional cell. Valleys with a barrier of under 15 meV between them count as one. Where two bands cross, the interpolation can make the crossing look like a valley.", "The sums count the calculated bands' states within 1.2 eV of the band edges, with BoltzTraP2's limit on the Fermi function's argument (fd._FD_XMAX) set to 60. For the second set, our script finds the mean squared velocity at each energy in bins of 0.005 meV, on up to eight randomly shifted k-meshes.", "BoltzTraP2 interpolated the bands from 284 k-points that symmetry leaves distinct, and misses further points near the edges by about 1 meV. The crystal's lattice planes lie up to 10.2 Å apart, so each k-point near a band edge was put on a line of 12 across the zone, at right angles to those planes. As a check, the sums were repeated with lines of half as many, and with a Fourier series that is smoother from one line to the next, each time with other random shifts. That changes the given tables of Seebeck coefficients and conductivities by 2% or less, with a coefficient's size taken as at least 86 μV/K and at most 500. The values along an axis are null wherever it conducts under 2% as well as the best, since the fit's errors of a few meV can exceed the bands' own dispersion along it.", "The undoped crystal's own electrons and holes change the coefficient by 10 μV/K or more up to 10¹⁸ per cm³ at 900 K, and the second set's often at heavier doping and lower temperature too. Those values hang on the gap, and on giving electrons and holes the same relaxation time.", "The undoped values hang on the gap, and the coefficient above all on the assumption that electrons and holes have the same relaxation time. At 600 K they hold only for a perfect crystal, since a real one's defects can outnumber so few carriers. At 300 K so few carriers cross the gap that they aren't given.", "The values without an axis are for grains of all orientations side by side. It can conduct under 5% as well along c as it does at best, so the coefficient there is of little use, and a few carriers of the other sign can set it.", "The remaining notes are on the crystal's structure and ground state.", "The crystal lies 42 meV per atom above another structure of this formula, one built by analogy with a form of Ba₃Sb₂O₆, in space group P-1.", "At its size, the gap in r²SCAN is typically 20 to 40% too narrow, by our tests, and can be under half the real one."]}, "run_times": {"this_property": ["r²SCAN+SOC single point with band energies, 5 runs (11 atoms, 100 k-points): from 9 s (bands at 6 k-points) to 25 s (bands at 104 k-points) on 16 vCPUs (AMD EPYC), summing to 82 s.", "Gaussian-process model of a hybrid's correction to the bands, 3 runs: 1 to 2 s each on 4 vCPUs (AMD EPYC), summing to 5 s.", "HSE06+SOC single point with band energies, 2 runs (11 atoms, 25 k-points, light settings): 70 s (bands at 13 k-points) and 84 s (bands at 18 k-points) on 16 vCPUs (AMD EPYC).", "r²SCAN+SOC single point with band energies (11 atoms, 100 k-points, bands at 103 k-points): 19 s on 16 vCPUs (AMD EPYC).", "BoltzTraP2, band interpolation and Boltzmann transport, 3 runs (11 atoms, 4 bands): from 6 s (284 irreducible k-points) to 8 s (214 irreducible k-points) on 4 vCPUs (AMD EPYC), summing to 20 s.", "BoltzTraP2, band interpolation and search for valleys (11 atoms, 4 bands, 187 irreducible k-points): 2 s on 4 vCPUs (AMD EPYC).", "Together these used 70 vCPU-minutes."]}}